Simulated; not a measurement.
{"formula": "Pt9AuAl2", "space_group": "P4/mmm", "property": "plasma frequency and Fermi velocity", "method": {"name": "r²SCAN", "program": "The DFT code and BoltzTraP2 26.3.1", "known_error": "In our tests on 28 metals, its plasma frequencies missed the measured ones by 13% in the median and were mostly too high, most of all in the magnets Fe and FeSn, at 1.7 and 2.6 times the measured."}, "notes": ["BoltzTraP2 interpolated the bands from 728 irreducible k-points. The sums over the Fermi surface are at 300 K, without spin–orbit coupling. The plasma frequency is Drude's, unscreened. All electrons are taken to have one mean free path λ, which isn't calculated. Correlations that make electrons heavier are left out."], "values": {"plasma_frequency_eV": 4.63, "rms_fermi_velocity_1e5_m_per_s": 3.88, "resistivity_times_mean_free_path_1e-16_ohm_m2": 9.85, "lowest_plasma_frequency_eV": 3.26, "highest_plasma_frequency_eV": 5.18, "resistivity_times_mean_free_path_along_best_axis_1e-16_ohm_m2": 7.97, "resistivity_times_mean_free_path_along_worst_axis_1e-16_ohm_m2": 18.6}, "structure": {"cell": {"a": 3.909, "c": 11.854}, "sites": [["Pt", "1a", 0, 0, 0], ["Pt", "2e", 0, 0.5, 0.5], ["Pt", "2g", 0, 0, 0.3394], ["Pt", "4i", 0, 0.5, 0.1772], ["Au", "1c", 0.5, 0.5, 0], ["Al", "2h", 0.5, 0.5, 0.3312]], "relaxed_in": "r²SCAN", "starting_structure": "a calculated one from the Alexandria database"}, "ground_state": {"method": "r²SCAN", "program": "dft", "energy_above_hull_meV_per_atom": 38, "magnetic_order": "none"}, "notes_on_the_results": {"notes": ["The plasma frequency is 5.18 eV in the ab plane and 3.26 along c, with a root mean square of 4.63. On their own k-mesh, these sums have 0.82 states per eV and atom at the Fermi level.", "The resistivity times λ is 7.97 × 10⁻¹⁶ Ω m² in the ab plane and 18.6 along c, with a harmonic mean of 9.85."]}, "run_times": {"this_property": ["r²SCAN single point with band energies (12 atoms, 256 k-points, bands at 56 k-points): 28 s on 4 vCPUs (Intel Xeon).", "r²SCAN single point with band energies, 6 runs (12 atoms, 256 k-points): from 8 s (bands at 300 k-points) to 40 s (bands at 728 k-points) on 16 vCPUs, summing to 2.2 min.", "BoltzTraP2, band interpolation and Boltzmann transport, 4 runs (12 atoms, 9 bands): from 5 s (56 irreducible k-points) to 9 s (728 irreducible k-points) on 4 vCPUs (AMD EPYC), summing to 27 s.", "Together these used 39 vCPU-minutes."]}}